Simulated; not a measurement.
{"formula": "Ba3Eu2MoO9", "space_group": "C2/m", "property": "effective masses", "method": {"name": "r²SCAN without spin–orbit coupling or phonons, as the bare bands' conductivity masses, averaged over each edge's carriers at 300 K", "program": "The DFT code and BoltzTraP2 26.3.1", "known_error": "Our tests don't cover masses that fail their checks, or that are from a gap under 0.1 eV."}, "notes": ["Carrier masses, by BoltzTraP2 on the DFT code's bands in r²SCAN without spin–orbit coupling, whose gap is 0.09 eV. They are averaged over the carriers in all of a band edge's valleys at 300 K, with one relaxation time. The figures in these notes are only a guide, and aren't given as values.", "The remaining notes are on the crystal's structure and ground state.", "r²SCAN puts Eu's filled 4f levels too high, which narrows the gap of a compound of divalent Eu or closes it, and its volume can be 5% too small. It also binds trivalent Eu too weakly, by about 0.6 eV for each Eu atom beyond its usual error, in our test against measurement.", "Beside the open 4f shell of trivalent Ce, Eu or Yb, the gap in r²SCAN usually opens at the 4f levels, and was 4 to 8 times too narrow in our tests on five oxides.", "r²SCAN can choose the wrong magnetic order, or give one to a crystal that really has none."], "caution": "Some of these results are doubtful; see the notes after them.", "values": {"electron_mass_mₑ": null, "hole_mass_mₑ": null}, "structure": {"cell": {"a": 10.593, "b": 6.053, "c": 7.473, "beta": 90.05}, "sites": [["Ba", "2a", 0, 0, 0], ["Ba", "4i", 0.3354, 0, 0.314], ["Eu", "4i", 0.331, 0, 0.823], ["Mo", "2c", 0, 0, 0.5], ["O", "2b", 0, 0.5, 0], ["O", "4e", 0.25, 0.25, 0], ["O", "4i", 0.129, 0, 0.6784], ["O", "8j", 0.0914, 0.2268, 0.3714]], "relaxed_in": "r²SCAN", "starting_structure": "a guess, made by putting other elements into another crystal's structure, and relaxing or resizing it with learned potentials"}, "ground_state": {"method": "r²SCAN", "program": "dft", "energy_above_hull_meV_per_atom": 31, "magnetic_order": "ferromagnetic", "kind_of_order_is_decided_in_this_method": false}, "notes_on_the_results": {"notes": ["Electrons, whose edge lies at Γ: 3.56 mₑ along b, 5.05 at 11° from [10−1] and 9.78 at 24° from the normal to the ab plane, with a harmonic mean of 5.17. Their density-of-states mass, that of one band with both spins which would hold as many carriers as all their valleys do, is 3.08 mₑ. At the edge's own wavevector, the next band of its spin lies 0.61 eV higher. Among the states within 0.1 eV of the edge, that vertical distance falls to about 0.29 eV. The other spin's edge lies about 1.05 eV higher.", "Holes, whose edge lies at Γ: 1.10 mₑ along b, 1.39 at 26° from [10−1] and 3.04 at 7° from [101], with a harmonic mean of 1.53. Their density-of-states mass, that of one band with both spins which would hold as many carriers as all their valleys do, is 0.90 mₑ. At the edge's own wavevector, the next band of its spin lies 0.35 eV lower. Among the states within 0.1 eV of the edge, that vertical distance falls to about 0.28 eV. The other spin's edge lies about 1.35 eV lower.", "With a gap under 0.1 eV the masses are unsure, since a slight error in the levels could close it, or change a light mass greatly.", "The remaining notes are on the crystal's structure and ground state.", "The crystal's relaxation began in space group P-3m1 with 15 atoms in the primitive cell, and didn't keep that symmetry.", "Another structure of this formula, one built by analogy with a form of Ba₃Er₂MoO₉, in space group C2/c, lies 19 meV per atom below the crystal.", "Its Eu has a moment of about 6 μB, which marks it as trivalent, or nearly so. The real trivalent ion has no moment in its ground state, since its orbital moment, which is left out here, cancels its spin. r²SCAN also puts its one empty majority-spin 4f level at or just above the Fermi level, which closes any real gap or makes it far too narrow.", "The magnetic order is undecided, since the lowest states are too close to rank with confidence."]}, "run_times": {"this_property": ["r²SCAN single point with band energies, 5 runs (15 atoms, 384 k-points, spin-polarised): from 29 s (bands at 251 k-points) to 2.1 min (bands at 320 k-points) on 16 vCPUs, summing to 6.0 min.", "BoltzTraP2, band interpolation and Boltzmann transport (15 atoms, 5 bands, 394 irreducible k-points): 5 s on 4 vCPUs (Intel Xeon).", "Together these used 97 vCPU-minutes."]}}